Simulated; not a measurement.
{"formula": "Mg4ZrN4", "space_group": "P-1", "property": "point defect", "of": {"defect": "O on N's site", "site": ["N", "2i", 0.3465, 0.3388, 0.4947]}, "method": {"name": "r²SCAN supercell at one k-point, searched from several starting structures in PBEsol, relaxed in VASP, given its energies by single points in our DFT code, corrected for its size, and set against HSE06's band edges", "program": "VASP 6.6.1 for the supercells' structures, with our DFT code for their energies, our DFT code for the band edges and the permittivity, and pydefect 0.10.1 for the correction", "known_error": "Twenty donors' levels were 0.15 eV from measured ones on average, but the seven deeper than 0.1 eV were 0.4 off and the worst 1.4; formation energies were 0.5 eV off for Schottky and Frenkel pairs, nearly all in halides, and a like calculation of neutral oxygen vacancies was 0.8 eV off. All those tests but the oxygen vacancies' had VASP's energies for the supercells, and not our DFT code's. The cells weren't relaxed again in our DFT code, which would usually change the energies only slightly."}, "notes": ["Aligned by the mean electrostatic potential, HSE06's valence-band top lies 0.59 eV below r²SCAN's, and its conduction-band bottom 0.04 eV below r²SCAN's, whose gap is 1.85 eV with the supercell's settings. Unless it is said below, a deep level stays put while those edges move, so its depth changes by that edge's shift.", "The remaining notes are on the crystal's structure and ground state.", "The gap in r²SCAN is typically 20 to 30% too narrow, by our tests."], "caution": "Some of these results are doubtful; see the notes after them.", "values": {"host_band_gap_eV": 2.41, "stable_charges": [1, 0], "further_charges_may_be_stable": true, "transition_levels": [{"charges": "+1/0", "above_valence_band_eV": 2.38, "below_conduction_band_eV": 0.03, "kind": "shallow donor"}], "formation_energy_with_fermi_level_at_valence_band_top_eV": {"+1": -1.78, "0": 0.6}, "formation_energy_with_fermi_level_in_mid_gap_eV": -0.57, "growth_for_these_energies": {"favours_the_defect": "most", "chemical_potentials_from_elements_at_0_K_eV": {"O": -5.95, "N": -2.31}, "in_equilibrium_with": ["the phases into which the crystal would decompose, in its place", "elemental Mg", "solid Mg₃N₂ from the Materials Project", "solid MgO from the Materials Project"]}}, "structure": {"cell": {"a": 5.596, "b": 5.639, "c": 8.385, "alpha": 70.53, "beta": 81.18, "gamma": 67.37}, "sites": [["Mg", "2i", 0.2175, 0.3341, 0.2824], ["Mg", "2i", 0.2402, 0.5535, 0.9287], ["Mg", "2i", 0.2445, 0.9963, 0.0808], ["Mg", "2i", 0.2572, 0.7359, 0.5003], ["Zr", "2i", 0.2306, 0.1092, 0.7172], ["N", "2i", 0.0056, 0.0846, 0.3043], ["N", "2i", 0.0219, 0.3168, 0.8826], ["N", "2i", 0.3465, 0.3388, 0.4947], ["N", "2i", 0.4952, 0.8009, 0.8993]], "relaxed_in": "r²SCAN", "starting_structure": "a calculated one from the Materials Project"}, "ground_state": {"method": "r²SCAN", "program": "our DFT code", "energy_above_hull_meV_per_atom": 115, "magnetic_order": "none"}, "notes_on_the_results": {"notes": ["Charges from +1 to −1 were calculated, in a supercell of 72 atoms whose images lie 10.4 Å apart. There, at one mean-value k-point, away from Γ, VASP relaxed twelve defect structures with PBEsol, and then, with r²SCAN, the best at each charge that the defect held. A relaxation stops, often at its first step in the second functional, once it is predicted to gain under 4 meV more in the first or 8 meV in the second, and that gain is counted. One that runs out of steps may have up to 50 meV left. The size correction (after Kumagai and Oba) uses a static permittivity of 12.3 to 16.7 by axis. Of three sites it is on the one that is lowest at a charge of +1, by 0.33 and 0.49 eV in PBEsol. Its other charges were started only there, and on another site its levels may differ. Of the four sites that N has, only three were calculated.", "The formation energies and levels are from single points in our DFT code with r²SCAN, at the same k-point, on the structures that VASP relaxed: the perfect cell's and the defect's at a charge of +1. The elements' energies are our DFT code's too, as the chemical potentials are. The structures, the spins, the orbitals that decide which states count and the band masses are VASP's. So are r²SCAN's own gap and band edges above.", "The level (+1/0) is shallow: no deeper state of its electron was found by a search that began in PBEsol, and a hydrogen-like model with a calculated band mass of 0.38 free-electron masses binds it by roughly 0.026 eV.", "At a charge of +1, it has 3 Mg at 2.03 to 2.14 Å and 1 Zr at 2.11 Å, where N had 3 Mg at 2.03 to 2.11 Å and 1 Zr at 2.06 Å.", "These energies put the crystal 115 meV per atom above its competing phases of other formulas, so it is taken as level with them, which narrows the chemical potentials' range or fixes them.", "At a charge of −1 the extra electrons spread widely from each of the search's usual starting structures that settled in PBEsol, whose conduction band lies too low. So four distorted starting structures were relaxed again at a k-point where that band lies 0.52 eV higher. None gave a settled structure with those electrons localised in the gap. A DX centre isn't ruled out.", "N₂ and O₂ are taken as no richer than at 1000 K and 1 bar, and all else is at 0 K. With the Fermi level less than 1.78 eV above the valence-band top its energy is below zero, so it would form until it had pushed the Fermi level back. No growth is in equilibrium with so unstable a crystal. Its own atoms' chemical potentials are on average 0.12 eV higher than those that are used, and one element's may be many times that, which would shift the formation energies, but not the levels.", "Only the nearest neighbours are listed, so longer bonds may be left out. HSE06 often makes so wide a gap too narrow, by a few tenths of an eV or, in the widest, by over 2 eV, so levels may lie further from one edge or both than is given, and one just inside the true gap may be missed. The edges' error also passes into the formation energies of charged states, and of those with a shallow or localised carrier."]}, "run_times": {"this_property": ["Our DFT code, r²SCAN single point, 3 runs: from 8 s (18 atoms, 48 k-points) to 18 s (72 atoms, 1 k-point, charged cell) on 4 vCPUs, summing to 43 s.", "Our DFT code, HSE06 single point with band energies (18 atoms, 48 k-points, bands at 2 k-points): 1.9 min on 16 vCPUs (AMD EPYC).", "Our DFT code, r²SCAN single point with band energies (18 atoms, 90 k-points, bands at 4 k-points): 8 s on 16 vCPUs (AMD EPYC).", "Our DFT code, r²SCAN DFPT Γ-point phonons, permittivity and Born charges with their ground state (18 atoms, 75 k-points, further k-points of its own for the field's response): 71 s on 16 vCPUs (AMD EPYC).", "pydefect, finite-size charge corrections, 11 runs: 2 to 3 s each on 4 vCPUs, summing to 28 s.", "Its runs, timed or not, include those on the perfect crystal, and any on an element, but not those behind its hull of competing phases."]}}